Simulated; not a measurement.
{"formula": "C13H15FN2O2", "space_group": "C2/c", "property": "refractive index and optical absorption", "method": {"name": "r²SCAN+rVV10 by independent particles, moved to HSE06's gap, without excitons, local fields, phonons or spin–orbit coupling", "program": "dft", "known_error": "In our tests on three crystals of molecules or rare-gas atoms the refractive index was 6 to 9% too high, partly because their relaxed cells are denser than the measured ones."}, "notes": ["Local fields, which are strong in a molecule or a molecular ion, would lower the index most along its bonds, and can halve the birefringence, though they hardly changed a carbonate's.", "The onsets rest on HSE06's gap, which is too narrow in such crystals, and leave out excitons, which lower a real edge and so take back much of that error, or reverse it. In our two tests, that gap lay 0.3 and 0.4 eV above the measured edge of absorption.", "Coordinates of k are in the reciprocal axes of the conventional cell.", "The remaining notes are on the crystal's structure and ground state.", "In a crystal of molecules, the gap in r²SCAN+rVV10 was typically 35 to 45% narrower than by G₀W₀ in our tests."], "caution": "Some of these results are doubtful; see the notes after them.", "structure": {"cell": {"a": 16.16, "b": 10.165, "c": 7.373, "beta": 109.39}, "sites": [["C", "4e", 0, 0.1231, 0.25], ["C", "8f", 0.0706, 0.088, 0.8709], ["C", "8f", 0.0731, 0.0511, 0.3753], ["C", "8f", 0.1413, 0.1616, 0.9913], ["C", "8f", 0.1489, 0.1132, 0.5003], ["C", "8f", 0.2133, 0.0979, 0.1128], ["C", "8f", 0.2176, 0.0403, 0.6168], ["H", "4e", 0, 0.7458, 0.25], ["H", "8f", 0.0474, 0.3067, 0.3493], ["H", "8f", 0.0688, 0.4305, 0.6159], ["H", "8f", 0.071, 0.5028, 0.4334], ["H", "8f", 0.1372, 0.2682, 0.9866], ["H", "8f", 0.1532, 0.2197, 0.5045], ["H", "8f", 0.2244, 0.4123, 0.2869], ["H", "8f", 0.2323, 0.3466, 0.792], ["O", "8f", 0.1031, 0.4381, 0.5292], ["N", "4e", 0, 0.2533, 0.25], ["N", "4e", 0, 0.848, 0.25], ["F", "4e", 0, 0.5894, 0.25]], "relaxed_in": "r²SCAN+rVV10", "starting_structure": "a measured one from the Crystallography Open Database"}, "values": {"refractive_index_at_long_wavelengths": 1.87, "electronic_permittivity": 3.51, "refractive_index_at_589_nm": 2.0, "refractive_index_at_589_nm_by_polarisation": {"at 26° from c": 1.53, "along b": 2.15, "at 45° from a": 2.24}, "birefringence_at_long_wavelengths": 0.582, "birefringence_at_589_nm": 0.707, "abbe_number": 6.2, "onset_of_direct_absorption_at_1_per_μm_eV": 2.81, "onset_above_band_gap_eV": 0.03, "onset_of_direct_absorption_at_10_per_μm_eV": 2.82, "direct_absorption_at_589_nm_per_μm": 0, "efficiency_of_an_ideal_solar_cell_0.5_μm_thick_by_direct_absorption_percent": 5.8}, "ground_state": {"method": "r²SCAN+rVV10", "program": "dft", "energy_above_hull_meV_per_atom": 121, "magnetic_order": "none"}, "notes_on_the_results": {"notes": ["Every transition is moved up by 0.59 eV, which makes the least direct gap 2.81 eV, as in HSE06. The band gap in HSE06 is 2.78 eV, and without phonons nothing is absorbed between the two.", "The transition across r²SCAN+rVV10's least direct gap, at the zone-boundary point k = (1, 0, 0), is weak: its Kane energy 2|p|²/m is 0.37 eV, as a mean over polarisations. The first transition at that point whose mean Kane energy is 1 eV or more lies 1.44 eV higher. But absorption is strong just above that gap, so the transition across the least direct gap doesn't describe the edge.", "Some polarisation reaches 1 per μm at 2.81 eV, but from 3.57 to 4.06 eV none does, and only at 4.25 eV do they all. The first polarisation lies along b and the last at 31° from a, 90° apart. In between, the strongest absorption falls back to 0.00 per μm, at 3.60 eV.", "Up to 10 eV, the mean ε₂, smoothed by 0.1 eV, has 5 peaks, of which the lowest in energy and the most prominent are 2.1 at 3.3 eV, 9.7 at 4.3 eV, 3.9 at 5.8 eV and 2.6 at 6.7 eV.", "Sunlight (AM1.5G) offers 3.2 mA/cm² above the band gap of 2.78 eV, of which a film 500 nm thick on a mirror, with no reflection at its front, absorbs 2.5. With only the radiative loss of a perfect absorber with that gap, a film's efficiency would be 5.8%.", "A weaker band lies below the main absorption, and the onset at 1 per μm may be either's.", "The remaining notes are on the crystal's structure and ground state.", "Its volume ends 6% smaller than in the measured structure from which it began. The calculation leaves out thermal and zero-point expansion."]}, "run_times": {"this_property": ["HSE06 single point with band energies (66 atoms, 3×3×3 k-mesh, bands at 5 k-points): 18 s on 32 vCPUs (AMD EPYC).", "r²SCAN+rVV10 single point with independent-particle optics (66 atoms, 32 k-points, 8-point k-mesh for the optics, 243 bands, k·p interpolation between the k-points): 36 s on 16 vCPUs (AMD EPYC).", "r²SCAN+rVV10 single point with independent-particle optics (66 atoms, 32 k-points, 1 k-point for the optics, 83 empty bands): 23 s on 16 vCPUs (AMD EPYC).", "Together these used 25 vCPU-minutes."]}}